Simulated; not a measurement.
{"material": "amorphous SiO₂/largely crystalline HfO₂ with an oxide layer of 75% Ce and 25% Nb", "family": "dipole layers between amorphous silica and largely crystalline hafnia", "design": {"dopant": "Nb", "codopant": "Ce", "share": 75}, "added_cations_1e14_per_cm2": {"Ce": 5.44, "Nb": 1.81}, "method": "Learned potentials made this structure. NEP89 quenched the two films, and PET-MAD relaxed them, and then, with every mass set to 25 u, melted the middle of the stack at 5000 K, held it at 3200 K for 4.5 ps, cooled it to 1400 K in 9 ps and then to 100 K, and relaxed it. r²SCAN at 500 eV (PAW, Γ point, dipole correction) then relaxed it for up to 12 steps, towards 0.12 eV/Å. Atoms tagged 0 stayed where the potentials put them, and those tagged 2 moved as one body. The undoped stacks' and crystalline oxides' values were calculated beforehand in the DFT code, with the same PAW files. A threshold shift is the vacuum step of a blank, which is the same stack with a layer of HfO₂, less this stack's.", "check_against_measurements": "This method missed its check: for six elements, differences between mean shifts were 0.32 V off, where 0.25 was allowed and predicting no change gives 0.44. That supports a large change's direction, and not its size. The other quantities are unchecked. No measured shift was compared for Ce. No measured shift was compared for Nb.", "limits": "There is no silicon channel, gate metal or fixed charge, and the layer was put at the interface by hand. The potentials have no explicit long-range electrostatics. PET-MAD's energies favour large dipoles more than r²SCAN's do, so it probably exaggerates differences between layers. The slab's free faces can set its gap. The melt's height is fixed by an assumed volume for each oxide, which the added thickness mostly repeats.", "note": "This is one small glass. Its step scatters from glass to glass by 0.6 to 1.2 V, depending on the layer, so only the mean of many is a prediction. A state's shares are as the DFT code divides it among the atoms, and another division would give other shares.", "zero_of_the_shifts": "The blank only adds HfO₂ to HfO₂, which should shift nothing, yet its vacuum step lies 0.26 ± 0.05 V from that of the stack with no layer, for an unknown cause. So the zero of these shifts is unsure by about that much, and those from the blank were mostly more negative than the measured ones.", "threshold_shift_of_all_cells_V": {"mean": -0.548, "standard_error": 0.058, "cells": 121, "mean_from_the_stack_with_no_layer": -0.285}, "r2SCAN": {"vacuum_step_hafnia_less_silica_eV": -1.202, "slab_gap_eV": 1.225, "highest_filled_state_shares": {"Si": 0.03, "O": 0.94, "Hf": 0.01, "Ce": 0.02, "Nb": 0.0}, "lowest_empty_state_shares": {"Si": 0.0, "O": 0.03, "Hf": 0.0, "Ce": 0.97, "Nb": 0.0}, "threshold_shift_V": -0.664, "largest_force_left_eV_per_angstrom": 0.11, "dopants": {"Ce": {"effective_coordination_number": 4.55, "oxygen_bond_angstrom": 2.19, "share_of_its_oxygens_on_Si": 0.35, "share_of_its_oxygens_on_Hf": 0.65}, "Nb": {"effective_coordination_number": 5.73, "oxygen_bond_angstrom": 1.994, "share_of_its_oxygens_on_Si": 0.08, "share_of_its_oxygens_on_Hf": 0.83}}, "Si_O_Si_bridges": 41, "oxygens_on_one_Si": 14, "O_O_bonds": 0}, "structure_from_the_learned_potentials": {"cell_angstrom": [10.5, 10.5, 30.0], "elements": "Si O O O O Si O Si O O O O O O O O Si O O O O Si Si O Si Si Si Si O O O O O O O O O Si O O O Si Si O O O Si O Si Si Si Si O O Si O O O O O O O Si Si O O Si Si O Si O O O O O O O Hf O O O O O O Hf Hf Hf Hf Hf Hf Hf O O Hf Hf Hf Hf Hf Hf Hf Hf Hf Hf O O O O O Hf O O O Hf O O Hf O O O O O O O O O O O O O Hf O O Hf O O O O O Hf O O O O O O O Ce O O Ce O Nb O O Ce O O Ce O O Ce Ce O Nb O O O O O", "tags": "0000011001100101111111111000100010000001101111100111010010010100111111102211121211121211122221211111122122122111212211122212221222112222111221121111111111111111111111111", "positions_angstrom": [[9.438, 1.567, 7.52], [3.667, 6.087, 7.679], [10.252, 8.343, 5.899], [7.912, 2.169, 7.673], [0.241, 3.894, 8.801], [0.879, 7.112, 11.51], [5.668, 1.463, 11.931], [0.986, 3.529, 7.428], [6.335, 0.138, 7.434], [7.982, 5.068, 12.86], [5.734, 9.537, 10.815], [3.45, 8.221, 9.203], [4.907, 9.695, 5.542], [1.599, 2.228, 10.804], [9.073, 8.654, 8.399], [1.873, 4.204, 12.614], [8.204, 8.207, 15.971], [7.796, 0.659, 10.536], [1.123, 5.901, 10.421], [4.252, 9.261, 13.61], [2.189, 5.942, 14.714], [6.133, 7.887, 10.834], [8.712, 0.879, 11.862], [10.134, 8.015, 10.878], [10.338, 5.07, 9.814], [6.342, 1.71, 7.789], [2.511, 9.424, 8.612], [1.383, 8.343, 6.103], [0.258, 3.358, 18.802], [2.467, 2.821, 7.55], [5.47, 8.047, 7.483], [5.261, 2.635, 6.973], [8.615, 2.399, 12.405], [9.355, 0.16, 6.739], [1.267, 4.969, 6.754], [10.402, 2.577, 6.664], [9.43, 6.233, 9.139], [3.481, 10.419, 5.954], [10.253, 1.352, 8.914], [1.764, 10.327, 9.716], [5.388, 6.845, 9.809], [2.72, 5.62, 6.433], [5.449, 3.16, 11.877], [9.447, 4.289, 10.885], [5.728, 1.54, 9.315], [7.348, 0.661, 18.868], [2.595, 2.929, 11.916], [7.583, 8.795, 6.154], [6.082, 9.27, 6.619], [6.177, 0.641, 10.593], [5.652, 9.864, 17.091], [9.077, 7.7, 9.684], [2.229, 6.995, 5.669], [10.23, 0.466, 11.36], [9.071, 9.065, 6.81], [2.196, 9.582, 5.384], [5.456, 6.137, 17.445], [1.453, 8.596, 7.709], [3.56, 4.339, 5.766], [7.66, 7.845, 10.382], [3.37, 10.364, 7.595], [1.818, 9.046, 14.868], [4.518, 7.212, 8.492], [3.714, 2.834, 6.453], [3.056, 1.917, 13.089], [6.018, 7.394, 12.376], [1.162, 5.19, 13.695], [8.203, 3.883, 11.82], [3.99, 3.369, 11.165], [0.732, 1.005, 10.176], [5.491, 4.015, 13.242], [3.457, 1.497, 5.523], [0.302, 9.688, 22.589], [3.806, 1.914, 22.798], [0.785, 0.624, 13.851], [5.525, 3.246, 21.009], [6.835, 3.244, 18.883], [7.305, 0.442, 24.178], [3.464, 0.596, 19.33], [7.301, 9.687, 22.591], [7.344, 5.084, 15.543], [0.2, 5.859, 18.609], [1.92, 5.903, 20.656], [5.553, 6.848, 24.609], [7.16, 4.505, 20.511], [3.804, 0.44, 24.177], [3.594, 5.196, 16.583], [7.304, 9.828, 20.453], [5.757, 7.21, 19.114], [2.053, 8.279, 23.074], [9.054, 3.032, 23.094], [9.052, 4.406, 24.563], [2.054, 1.592, 24.613], [2.04, 7.056, 18.935], [5.554, 8.278, 23.074], [0.19, 9.76, 20.465], [6.402, 5.746, 13.867], [5.424, 1.662, 19.135], [3.333, 7.795, 15.087], [3.712, 4.496, 20.428], [4.004, 9.558, 20.449], [7.302, 5.698, 24.188], [3.803, 5.699, 24.188], [5.438, 9.288, 18.592], [9.052, 6.847, 24.609], [5.552, 9.653, 24.541], [4.619, 9.185, 16.024], [2.051, 4.406, 24.563], [5.554, 3.03, 23.094], [2.034, 8.922, 20.884], [5.354, 0.948, 17.189], [2.009, 3.302, 20.895], [0.303, 5.698, 24.187], [5.452, 5.721, 20.472], [3.801, 4.438, 22.609], [0.304, 0.442, 24.177], [9.126, 5.873, 20.62], [9.448, 8.897, 15.221], [5.607, 0.462, 20.756], [0.302, 4.44, 22.607], [5.553, 4.406, 24.562], [7.304, 4.44, 22.608], [5.721, 8.416, 20.996], [0.304, 1.916, 22.798], [9.056, 9.651, 24.542], [2.052, 6.848, 24.607], [0.451, 0.682, 19.067], [3.803, 7.162, 22.792], [0.302, 7.161, 22.79], [9.054, 8.277, 23.074], [7.563, 8.232, 19.092], [9.012, 0.472, 20.748], [2.055, 3.03, 23.094], [9.054, 1.59, 24.616], [7.303, 7.161, 22.791], [7.305, 1.916, 22.799], [7.476, 5.708, 18.821], [8.974, 3.33, 20.861], [0.345, 4.613, 20.455], [5.556, 1.591, 24.616], [2.054, 9.653, 24.542], [1.973, 3.965, 16.719], [9.115, 8.453, 20.912], [3.798, 9.687, 22.589], [2.734, 7.139, 16.927], [8.633, 3.521, 17.167], [2.747, 0.6, 14.691], [3.186, 5.366, 18.617], [6.773, 3.645, 11.02], [10.371, 4.618, 16.641], [3.992, 3.085, 18.969], [9.144, 7.139, 19.179], [8.259, 10.276, 12.967], [0.242, 8.295, 18.991], [0.11, 9.281, 13.494], [1.807, 8.245, 12.122], [0.064, 4.396, 14.583], [6.212, 9.378, 13.744], [0.329, 6.336, 12.858], [7.148, 9.432, 16.469], [9.009, 1.942, 19.017], [2.114, 2.078, 18.384], [5.159, 3.809, 16.593], [6.732, 4.573, 17.186], [8.808, 7.181, 17.089], [7.26, 7.59, 14.742], [2.113, 1.155, 16.532], [3.79, 7.78, 19.454], [4.67, 6.256, 14.939]]}, "structure_after_r2SCAN": {"cell_angstrom": [10.5, 10.5, 30.0], "elements": "Si O O O O Si O Si O O O O O O O O Si O O O O Si Si O Si Si Si Si O O O O O O O O O Si O O O Si Si O O O Si O Si Si Si Si O O Si O O O O O O O Si Si O O Si Si O Si O O O O O O O Hf O O O O O O Hf Hf Hf Hf Hf Hf Hf O O Hf Hf Hf Hf Hf Hf Hf Hf Hf Hf O O O O O Hf O O O Hf O O Hf O O O O O O O O O O O O O Hf O O Hf O O O O O Hf O O O O O O O Ce O O Ce O Nb O O Ce O O Ce O O Ce Ce O Nb O O O O O", "tags": "0000011001100101111111111000100010000001101111100111010010010100111111102211121211121211122221211111122122122111212211122212221222112222111221121111111111111111111111111", "positions_angstrom": [[9.438, 1.567, 7.52], [3.667, 6.087, 7.679], [10.252, 8.343, 5.899], [7.912, 2.169, 7.673], [0.241, 3.894, 8.801], [0.882, 7.052, 11.475], [5.637, 1.387, 11.895], [0.986, 3.529, 7.428], [6.335, 0.138, 7.434], [7.955, 5.012, 12.765], [5.728, 9.473, 10.778], [3.45, 8.221, 9.203], [4.907, 9.695, 5.542], [1.584, 2.194, 10.776], [9.073, 8.654, 8.399], [1.845, 4.189, 12.512], [8.244, 7.992, 15.921], [7.778, 0.58, 10.523], [1.129, 5.867, 10.375], [4.267, 9.2, 13.517], [2.055, 5.905, 14.589], [6.15, 7.844, 10.819], [8.69, 0.806, 11.848], [10.193, 8.034, 10.848], [10.321, 5.053, 9.804], [6.342, 1.71, 7.789], [2.511, 9.424, 8.612], [1.383, 8.343, 6.103], [0.337, 3.073, 18.652], [2.467, 2.821, 7.55], [5.47, 8.047, 7.483], [5.261, 2.635, 6.973], [8.584, 2.333, 12.373], [9.355, 0.16, 6.739], [1.267, 4.969, 6.754], [10.402, 2.577, 6.664], [9.43, 6.233, 9.139], [3.481, 10.419, 5.954], [10.253, 1.352, 8.914], [1.754, 10.299, 9.727], [5.4, 6.816, 9.793], [2.72, 5.62, 6.433], [5.436, 3.067, 11.819], [9.429, 4.225, 10.837], [5.721, 1.508, 9.308], [7.395, 0.372, 18.805], [2.585, 2.902, 11.863], [7.583, 8.795, 6.154], [6.082, 9.27, 6.619], [6.16, 0.574, 10.565], [5.666, 9.609, 17.005], [9.1, 7.704, 9.684], [2.229, 6.995, 5.669], [10.211, 0.418, 11.342], [9.071, 9.065, 6.81], [2.196, 9.582, 5.384], [5.513, 5.832, 17.367], [1.453, 8.596, 7.709], [3.56, 4.339, 5.766], [7.694, 7.814, 10.419], [3.37, 10.364, 7.595], [1.826, 8.97, 14.8], [4.518, 7.212, 8.492], [3.714, 2.834, 6.453], [3.045, 1.917, 13.054], [6.024, 7.336, 12.365], [1.057, 5.121, 13.578], [8.181, 3.805, 11.753], [3.982, 3.332, 11.114], [0.714, 0.974, 10.17], [5.498, 3.87, 13.214], [3.457, 1.497, 5.523], [0.393, 9.334, 22.473], [3.897, 1.56, 22.681], [0.783, 0.549, 13.81], [5.647, 2.886, 20.89], [6.932, 2.95, 18.755], [7.396, 0.088, 24.062], [3.568, 0.328, 19.292], [7.392, 9.333, 22.475], [7.381, 4.868, 15.454], [0.273, 5.584, 18.533], [1.99, 5.59, 20.581], [5.644, 6.494, 24.493], [7.257, 4.18, 20.397], [3.895, 0.086, 24.061], [3.707, 4.969, 16.52], [7.399, 9.53, 20.373], [5.843, 6.905, 19.029], [2.144, 7.925, 22.958], [9.145, 2.678, 22.977], [9.142, 4.052, 24.447], [2.145, 1.238, 24.497], [2.098, 6.797, 18.88], [5.644, 7.924, 22.957], [0.281, 9.459, 20.349], [6.404, 5.589, 13.832], [5.507, 1.38, 19.121], [3.233, 7.595, 15.0], [3.785, 4.224, 20.322], [4.088, 9.229, 20.339], [7.393, 5.344, 24.072], [3.894, 5.345, 24.072], [5.423, 8.95, 18.457], [9.143, 6.493, 24.493], [5.643, 9.299, 24.424], [4.691, 8.964, 15.866], [2.142, 4.052, 24.446], [5.645, 2.676, 22.978], [2.107, 8.56, 20.731], [5.386, 0.688, 17.144], [2.089, 2.975, 20.752], [0.394, 5.344, 24.071], [5.545, 5.375, 20.351], [3.892, 4.084, 22.492], [0.395, 0.088, 24.061], [9.197, 5.556, 20.53], [9.462, 8.737, 15.189], [5.688, 0.115, 20.692], [0.393, 4.085, 22.491], [5.644, 4.052, 24.446], [7.394, 4.086, 22.491], [5.819, 8.086, 20.88], [0.394, 1.562, 22.682], [9.147, 9.297, 24.426], [2.143, 6.494, 24.491], [0.558, 0.421, 19.008], [3.894, 6.808, 22.676], [0.393, 6.807, 22.674], [9.144, 7.923, 22.958], [7.625, 7.969, 18.987], [9.106, 0.155, 20.632], [2.146, 2.676, 22.978], [9.145, 1.236, 24.499], [7.394, 6.807, 22.675], [7.396, 1.562, 22.683], [7.579, 5.416, 18.708], [9.068, 2.994, 20.722], [0.426, 4.298, 20.34], [5.647, 1.237, 24.5], [2.145, 9.299, 24.426], [2.076, 3.728, 16.528], [9.205, 8.118, 20.794], [3.889, 9.333, 22.473], [2.777, 6.93, 16.858], [8.705, 3.262, 17.036], [2.75, 0.505, 14.6], [3.183, 5.062, 18.513], [6.754, 3.563, 10.956], [10.485, 4.347, 16.555], [4.106, 2.835, 18.877], [9.201, 6.847, 19.1], [8.254, 10.201, 12.958], [0.286, 8.026, 18.862], [0.08, 9.197, 13.45], [1.87, 8.077, 12.167], [0.009, 4.267, 14.467], [6.201, 9.191, 13.772], [0.199, 6.254, 12.751], [7.178, 9.201, 16.409], [9.096, 1.633, 18.881], [2.226, 1.817, 18.339], [5.222, 3.541, 16.468], [6.816, 4.266, 17.078], [8.86, 6.94, 16.998], [7.292, 7.392, 14.696], [2.124, 0.882, 16.511], [3.885, 7.407, 19.408], [4.629, 6.089, 14.856]]}, "run_times": ["melt and quench of 2 cells with the learned potential PET-MAD, 64 runs (169 atoms): 2,095 to 5,695 s each on 4 vCPUs (AMD EPYC, Intel Xeon).", "r²SCAN relaxation, 127 runs (169 atoms): 546 to 6,864 s each on 16 vCPUs (AMD EPYC, Intel Xeon).", "HSE06 single point, 4 runs (169 atoms): 672 to 1,962 s each on 16 vCPUs (AMD EPYC, Intel Xeon).", "r²SCAN relaxation, with no result as it passed its time limit: 21,604 s on 16 vCPUs (Intel Xeon)."]}